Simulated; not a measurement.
{"formula": "PbI2", "space_group": "R-3m", "property": "one free layer's structure and bands, and the energy to peel it off the crystal", "method": {"name": "r²SCAN+rVV10, with HSE06 for the gap that is marked so", "program": "dft", "known_error": "In our tests its exfoliation energies lay within the wide scatter of measurements for three crystals and 35% under the one measurement for a fourth, the gaps of 11 monolayers were on average a fifth narrower than tunnelling spectra give on a substrate (which itself narrows them), and the ionisation energies of three dichalcogenides were within 0.15 eV of the usual values on a substrate, so that with the narrow gaps their affinities came out 0.4 to 0.6 eV too large, while wide-gap BN's ionisation energy was 1.5 eV too small. Those tests were all without HSE06."}, "notes": ["The layer's other figures leave out spin–orbit coupling.", "The shortest contact between the crystal's layers is I–I.", "The layer was relaxed with about 14 Å of vacuum between its images, keeping its symmetry, and wasn't tested for distortions or unstable vibrations. Its cell is converged to about 0.3% by its stress, with any steps made between relaxations in fixed cells.", "The space group and the ground state are the bulk crystal's, as are the sizes of the errors in the later notes, though their warnings about the method hold for the layer too.", "The remaining notes are on the crystal's structure and ground state.", "Without spin–orbit coupling, the gap in r²SCAN+rVV10 of a halide of Tl or Pb is typically about 10% too narrow.", "With spin–orbit coupling a gap in r²SCAN+rVV10 is usually too narrow, so it needn't be nearer the real one than the gap without."], "caution": "Some of these results are doubtful; see the notes after them.", "structure": {"free_layer": {"layer_group_in_its_standard_setting": "p-3m1", "cell": {"a": 4.561, "b": 4.561, "gamma": 120.0}, "columns": ["element", "x", "y", "height_Å"], "atoms": [["Pb", 0.0, 0.0, 0.0], ["I", 0.3333, 0.6667, -1.887], ["I", 0.6667, 0.3333, 1.887]], "relaxed_in": "r²SCAN+rVV10"}, "bulk_crystal": {"cell": {"a": 4.561, "c": 42.442}, "sites": [["Pb", "6c", 0, 0, 0.0831], ["I", "6c", 0, 0, 0.2059], ["I", "6c", 0, 0, 0.3721]], "relaxed_in": "r²SCAN+rVV10", "starting_structure": "a calculated one from the Materials Project"}}, "values": {"exfoliation_energy_meV_per_Å2": 11.3, "exfoliation_energy_meV_per_atom": 68, "exfoliation_energy_from_a_better_stacking_meV_per_Å2": 11.4, "layer_band_gap_eV": 2.95, "layer_gap_is_direct": false, "layer_least_direct_gap_eV": 3.29, "layer_valence_top_at": "a point 0.3 of the way from Γ to K", "layer_conduction_bottom_at": "Γ", "layer_band_gap_hse06_eV": 3.3, "layer_band_gap_with_spin_orbit_eV": 2.12, "layer_ionisation_energy_eV": 6.62, "layer_electron_affinity_eV": 3.67, "layer_magnetic_order": "none", "layer_thickness_between_outermost_nuclei_Å": 3.77, "layer_strain_when_freed_percent": 0.0, "layer_spacing_in_the_crystal_Å": 7.07, "shortest_contact_between_layers_Å": 4.22}, "ground_state": {"method": "r²SCAN+rVV10", "program": "dft", "energy_above_hull_meV_per_atom": 0, "magnetic_order": "none"}, "notes_on_the_results": {"notes": ["By an estimate from runs of rigid layers, the crystal would gain 0.1 meV/Å² by sliding its layers to another stacking.", "Where the edges lie is less sure than the gap, since other valleys may come close.", "In HSE06, by the DFT code, at the same positions and without spin–orbit coupling, the layer's gap is 3.30 eV, indirect by 0.35 eV. The crystal's gap in HSE06 is 2.94 eV.", "In the DFT code's r²SCAN+rVV10, the layer's gap is 2.12 eV with spin–orbit coupling and 2.95 eV without."]}, "run_times": {"this_property": ["r²SCAN+rVV10 single point, 10 runs: from 3 s (3 atoms, 25 k-points, cell with vacuum) to 16 s (6 atoms, 50 k-points) on 4 vCPUs, summing to 82 s.", "r²SCAN+rVV10 relaxation in a fixed cell, 2 runs (3 atoms, 25 k-points, cell with vacuum): 5 s (3 steps) and 5 s (4 steps) on 4 vCPUs (AMD EPYC).", "r²SCAN+rVV10 single point with band energies, 10 runs (3 atoms, 25 k-points, cell with vacuum): from 4 s (bands at 12 k-points) to 23 s (bands at 50 k-points) on 4 vCPUs, summing to 1.9 min.", "HSE06 single point with band energies, 2 runs (bands at 3 k-points): 10 s (3 atoms, 36 k-points, cell with vacuum) and 23 s (6 atoms, 49 k-points) on 16 vCPUs (AMD EPYC).", "r²SCAN+rVV10+SOC single point with band energies (3 atoms, 36 k-points, bands at 10 k-points, cell with vacuum): 7 s on 4 vCPUs (AMD EPYC).", "r²SCAN+rVV10+SOC single point with band energies (3 atoms, 36 k-points, with a search for the band edges over many further k-points, cell with vacuum): 8 s on 16 vCPUs (Intel Xeon).", "Together these used 25 vCPU-minutes."]}}